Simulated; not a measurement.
{"formula": "SrCdCo2F8", "space_group": "Cmmm", "property": "orbital make-up of the electronic states", "method": {"name": "r²SCAN+U (U = 2.3 eV on Co), with Löwdin's projections of the states", "program": "our DFT code", "known_error": "In our tests on eleven compounds of Cr to Ni, VASP's U, which acts on other orbitals than our DFT code's, gave the d states 1 to 9 points more of the valence edge, in one made the lowest empty state another band's, and moved the d states' centre up by up to 0.4 eV and the anion's p down by up to 0.6 in the five where those were compared, while another choice of orbitals often changes a share by 10 to 60% of itself."}, "notes": ["Our DFT code projects the states on free atoms' orbitals, made orthogonal by Löwdin's method, and our own script averages over energy, so counts and shares are approximate.", "A shell's centre is the mean energy of the middle 80% of its filled states, over all its element's atoms, and its marks are the means around their 10% and 90% points. Its count includes its share of the bonds, so a formally empty shell has one too.", "What a shell has below the lowest energy that is counted, as in the 2s bands of N, O and F, is left out, so its count can be short.", "In our tests against measurement (in arXiv:1505.05245 and arXiv:2007.11150), r²SCAN put the d states of Zn and Cd 1.6 to 3.2 eV too high.", "Energies are from the valence-band top, and states are counted down to −12 eV, or −17 for Cd 4d. A shell may have gaps between its marks, so its centre is a mean and needn't be a level. Weight in a distant band can pull a mark far out, and the centre too.", "The U lowers the filled states of the shell that it acts on and raises the empty ones, so these figures depend on its size.", "The shares of the highest filled and the lowest empty state are means over any states that are degenerate with them. Those within 0.3 eV can differ, since a flatter band nearby can outweigh that state.", "The empty d shell of Sr is projected on for the shares, and not for the counts.", "The d shell of Sr is wide enough to take in part of the neighbours' states, so its weight in the filled states can be too high.", "The remaining notes are on the crystal's structure and ground state.", "In our tests on five chlorides and bromides, the gap in r²SCAN with a U was up to 1.5 eV too narrow. We have tested no fluoride, whose gap may be several eV too narrow.", "r²SCAN+U can choose the wrong magnetic order, or give one to a crystal that really has none."], "caution": "Some of these results are doubtful; see the notes after them.", "values": {"filled_shells": {"Cd 4d": {"electrons_per_atom": 10.0, "centre_eV": -6.51, "lower_mark_eV": -7.2, "upper_mark_eV": -3.8}, "Co 3d": {"electrons_per_atom": 7.1, "centre_eV": -2.14, "lower_mark_eV": -5.0, "upper_mark_eV": -0.1}, "F 2p": {"electrons_per_atom": 5.8, "centre_eV": -3.54, "lower_mark_eV": -5.3, "upper_mark_eV": -2.1}}, "shares_within_0.3_eV_of_the_valence_band_top_percent": {"Co 3d": 86, "F 2p": 13, "the rest": 1}, "shares_within_0.3_eV_of_the_conduction_band_bottom_percent": {"F 2p": 5, "Co 3d": 1, "Sr 4d": 1, "the rest": 93}, "shares_of_the_highest_filled_state_percent": {"Co 3d": 86, "F 2p": 14}, "shares_of_the_lowest_empty_state_percent": {"F 2p": 3, "Sr 4d": 1, "the rest": 95}}, "structure": {"cell": {"a": 7.069, "b": 7.163, "c": 6.79}, "sites": [["Sr", "2a", 0, 0, 0], ["Cd", "2d", 0, 0, 0.5], ["Co", "4l", 0, 0.5, 0.2564], ["F", "4i", 0, 0.33, 0], ["F", "4j", 0, 0.317, 0.5], ["F", "8o", 0.2183, 0, 0.2654]], "relaxed_in": "r²SCAN+U (U = 2.3 eV on Co)", "starting_structure": "a calculated one from the Alexandria database"}, "ground_state": {"method": "r²SCAN+U", "program": "our DFT code", "energy_above_hull_meV_per_atom": 82, "magnetic_order": "antiferromagnetic"}, "notes_on_the_results": {"notes": ["The rest of the states lies in shells that aren't named, such as most elements' outer s, or in no orbital, as between the atoms. At the conduction-band bottom it is so large that the named shells are a poor description. Most metals' empty p shells aren't projected on, so their neighbours' counts and shares take in part of that weight.", "The remaining notes are on the crystal's structure and ground state.", "The electrons with a U may settle in several states, and this is the lowest that a search found in this cell."]}, "run_times": {"this_property": ["Our DFT code, r²SCAN+U single point with density of states, 2 runs (12 atoms, 100 k-points, 968-point k-mesh for the density of states, spin-polarised): 77 to 99 s each on 16 vCPUs (Intel Xeon).", "Of these, the runs added for the analysis of the shells (methods run: r²SCAN+U) used 26 vCPU-minutes.", "Of these, the runs added for the analysis of the band edges (methods run: r²SCAN+U) used 21 vCPU-minutes.", "A calculation may also rest on runs that weren't added for it."]}}